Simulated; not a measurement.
{"title": "The binding of Ag–O pairs in Cu", "host": {"structure": "face-centred cubic", "space_group": "Fm-3m (225)", "sites_in_the_supercell": 108, "its_shortest_side_Å": 10.7}, "method": "Plane-wave PAW DFT in VASP 6.6.1, at 0 K and with no zero-point energy, in one periodic supercell of the ideal crystal. The learned potential PET-MAD proposed starts, and r²SCAN relaxed them. PBEsol and RPBE are single points on those structures, scaled to each one's own volume, and might themselves prefer others. All three share r²SCAN's corrections for a denser k-mesh and for elastic images. Relaxations were at a fixed lattice, at 420 eV on a 2×2×2 shifted mesh. The pairs' began shaken, and any symmetry that they nearly ended with was then made exact. The guests' values are from final single points at 500 eV, on a 4×4×4 shifted mesh, with Gaussian smearing of 0.2 eV extrapolated to none. The denser mesh is 6×6×6 shifted, with r²SCAN's density held, so VASP warns of its stress and forces, which aren't used. The potential relaxed 33 placings of the pair, and r²SCAN 3 of those: the nearest few, and the potential's lowest. So a lower form, or a bound one further apart, can have been missed. Sites are compared without the correction for images, with a replaced atom going to the bulk. No run with a guest had spin.", "definitions": "A binding energy is the total energy of the two lone guests' cells, less that of the pair's cell and the perfect one, so it's positive where they attract. It's corrected for each cell's elastic energy with its periodic images, by point dipoles in an anisotropic continuum, from r²SCAN's stresses and stiffness in all three methods. Each guest is on the site that r²SCAN found lowest for it alone, of those listed as tried, and may shift in a pair. Only the lowest place of each sort is given, and another, such as a second kind of void, can lie within 0.03 eV. The host lacks only the atoms that the guests replace. No further vacancy, antisite or third guest takes part, and nothing precipitates, though any of those may lie far lower. Spins are collinear, with no spin–orbit coupling. A relaxation volume is that by which the free crystal would swell, and a moment is that in the atom's own sphere. A guest's neighbours are the host's atoms up to 0.35 Å beyond its nearest. A lone guest's offset of under 0.1 Å from its site may only be left from a shaken start.", "lab_check": "Pairs of a substitutional and an interstitial guest missed our mark against measurements. For O with Ti, V and Ta in Nb, r²SCAN binds too weakly by 0.19, 0.14 and 0.24 eV (27, 25 and 80%), so its mean error is 37% of their mean binding, where the mark was 30%. The signs and the order are right. Those measurements (Lauf and Altstetter, Acta Metall. 27, 1979) rest on a model of trapping in alloys of a few per cent. No other host, and no interstitial but O, was checked.", "known_errors": "The cell's size is probably the largest error. Going from 108 to 256 atoms moved r²SCAN's binding energy of the closest pair by 0.004 eV (2%) for Al–Al in Cu and 0.005 (10%) for Cu–Cu in Al, but by 0.08 (48%) for Ti–O in Al, whose greatest fell by 0.06 (60%). So one of under about 0.1 eV may be the cell's, even where the methods agree. Relaxing at the coarser settings can leave 0.02 eV, which is 20% of a weak binding of 0.1 eV. In five cases, denser meshes moved r²SCAN's by up to 0.024 eV (at most 14% of a case's largest), and the other two methods', with the shared correction, by up to 0.04 (at most 42%). In two, a higher cutoff with harder datasets moved them by up to 0.008 eV (5%). Those tests moved a lone guest's relaxation volume by up to 1.3 Å³ (20%). A harder search with the same potential, from another seed, found no lower pair in 6 of 6 cases. All these tests were in Al or Cu, but for one of the self-consistent mesh in Mo. Halving the smearing moves a binding energy by 0.005 eV on average (5% of a weak one), and by up to 0.025. No second code has repeated these values.", "host's_volume_per_atom_Å³": {"r²SCAN": 11.39, "PBEsol": 11.31, "RPBE": 12.41}, "lone_guests_in_r²SCAN": {"Ag": {"site": "in place of Cu", "neighbours_Å": "12 Cu at 2.59", "off_its_site_Å": 0.0, "Bader_charge": -0.17, "relaxation_volume_Å³": 6.6, "principal_elastic_dipoles_eV": [6.7, 6.7, 6.7]}, "O": {"site": "between the sites", "other_sites_tried_eV_above_it": {"off-centre in a vacancy of Cu": 0.25}, "neighbours_Å": "6 Cu at 1.97", "Bader_charge": -1.14, "relaxation_volume_Å³": 11.6, "principal_elastic_dipoles_eV": [11.8, 11.8, 11.8]}}, "pairs": [{"distance_Å": 2.26, "binding_energy_eV": {"r²SCAN": -0.254, "PBEsol": -0.272, "RPBE": -0.203}, "of_which_the_corrections_eV": {"for_images": 0.036, "to_the_densest_mesh": -0.003}, "r²SCAN": {"shared_neighbours": 4, "host's_largest_move_Å": 0.35, "Ag": {"neighbours_Å": "4 Cu at 2.52, 4 Cu at 2.62, 4 Cu at 2.78", "off_its_site_Å": 0.2, "Bader_charge": -0.03}, "O": {"neighbours_Å": "1 Cu at 1.87, 4 Cu at 1.98", "Bader_charge": -1.12}}}, {"distance_Å": 3.01, "binding_energy_eV": {"r²SCAN": 0.132, "PBEsol": 0.119, "RPBE": 0.105}, "of_which_the_corrections_eV": {"for_images": 0.027, "to_the_densest_mesh": -0.003}, "r²SCAN": {"shared_neighbours": 3, "change_in_relaxation_volume_Å³": -0.7, "host's_largest_move_Å": 0.24, "Ag": {"neighbours_Å": "3 Cu at 2.59, 6 Cu at 2.61, 3 Cu at 2.63", "off_its_site_Å": 0.01, "Bader_charge": -0.14}, "O": {"neighbours_Å": "3 Cu at 1.97, 3 Cu at 1.99", "Bader_charge": -1.14}}}, {"distance_Å": 4.03, "binding_energy_eV": {"r²SCAN": 0.006, "PBEsol": 0.004, "RPBE": 0.007}, "of_which_the_corrections_eV": {"for_images": 0.027, "to_the_densest_mesh": -0.001}, "r²SCAN": {"shared_neighbours": 1, "change_in_relaxation_volume_Å³": -0.2, "host's_largest_move_Å": 0.2, "Ag": {"neighbours_Å": "1 Cu at 2.54, 1 Cu at 2.57, 5 Cu at 2.59, 3 Cu at 2.60, 2 Cu at 2.62", "off_its_site_Å": 0.03, "Bader_charge": -0.17}, "O": {"neighbours_Å": "3 Cu at 1.96, 2 Cu at 1.97, 1 Cu at 1.99", "Bader_charge": -1.14}}}], "greatest_binding_energy_of_these_eV": {"r²SCAN": 0.132, "PBEsol": 0.119, "RPBE": 0.105}, "the_methods'_agreement": {"the_closest_form": "repels in r²SCAN, PBEsol and RPBE", "each_method's_lowest_form": "attracts in r²SCAN, PBEsol and RPBE", "methods_that_prefer_another_form_than_r²SCAN's_by_over_0.02_eV": "none"}, "pairing_constant": {"about": "The number of pairs over the product of the lone guests' numbers, all three counted per host atom, in a dilute solution at equilibrium. It's summed over the listed forms that bind, each by its number of orientations, and has no vibrational or magnetic entropy, so it's good only to an order of magnitude at best. It's less sure where a lone guest rattles on its site, as F does in Cu, whose 24 orientations could as well count as one. The guests may not move fast enough to reach it.", "log10_at_100_°C": {"r²SCAN": 2.7, "PBEsol": 2.5, "RPBE": 2.4}, "log10_at_400_°C": {"r²SCAN": 2.0, "PBEsol": 1.9, "RPBE": 1.9}}, "atoms_near_r²SCAN's_lowest_pair_Å": "Ag 0.00 0.00 0.00; O 1.74 -1.74 1.74; Cu 1.85 0.22 1.85; Cu 1.85 -1.85 -0.22; Cu -0.22 -1.85 1.85; Cu 1.79 -3.73 1.79; Cu 1.79 -1.79 3.73; Cu 3.73 -1.79 1.79; Cu -1.83 1.83 -0.01; Cu -1.83 0.01 -1.83; Cu -0.01 1.83 -1.83; Cu 1.83 1.86 -0.03; Cu -1.86 0.03 1.83; Cu -0.03 1.86 1.83; Cu 1.83 0.03 -1.86; Cu -1.86 -1.83 -0.03; Cu -0.03 -1.83 -1.86; Cu -0.03 0.03 3.59; Cu 3.59 0.03 -0.03; Cu -0.03 -3.59 -0.03; Cu 3.61 0.03 3.61; Cu -0.03 -3.61 3.61; Cu 3.61 -3.61 -0.03; Cu 3.59 -3.59 3.59", "run_times": ["a reference's energy against its size, by r²SCAN in VASP (1 atoms): 138 s on 32 vCPUs (AMD EPYC).", "a reference's energy against its size, by PBEsol in VASP (1 atoms): 50 s on 32 vCPUs (AMD EPYC).", "a reference's energy against its size, by RPBE in VASP (1 atoms): 55 s on 32 vCPUs (AMD EPYC).", "a relaxation by r²SCAN at the quick settings, in VASP, 9 runs (108 to 109 atoms): 539 to 5,199 s each on 32 vCPUs (AMD EPYC, Intel Xeon).", "the strained host, for its stiffness, by r²SCAN in VASP, 6 runs (1 atoms): 391 to 592 s each on 32 vCPUs (AMD EPYC).", "tests of the perfect cell for a distortion and a moment, by r²SCAN in VASP (108 atoms): 4,659 s on 32 vCPUs (AMD EPYC).", "a single point by r²SCAN at the final settings, and on a denser mesh with its density held, in VASP, 7 runs (108 to 109 atoms): 1,331 to 7,713 s each on 32 vCPUs (AMD EPYC, Intel Xeon).", "a search with the learned potential PET-MAD, 6 runs: 43 to 140 s each on 8 vCPUs (AMD EPYC, Intel Xeon).", "a single point by PBEsol at the final settings, in VASP, 6 runs (108 to 109 atoms): 366 to 2,165 s each on 32 vCPUs (AMD EPYC, Intel Xeon).", "a single point by RPBE at the final settings, in VASP, 6 runs (108 to 109 atoms): 449 to 5,388 s each on 32 vCPUs (AMD EPYC, Intel Xeon)."]}